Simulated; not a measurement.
{"formula": "ZrNi9Al2", "space_group": "P4/mmm", "property": "Bader charges", "method": {"name": "r²SCAN, with Bader's analysis of the density", "program": "our DFT code", "known_error": "In our tests on over 100 crystals, our DFT code's and VASP's mean charges of an element differed by 0.01 e in the median, and by about 0.3 e at most, in perchlorates, where our DFT code's match a calculation with all the electrons."}, "notes": ["Sites are numbered by element in the order of the structure's list, and are given only where an element's atoms differ by 0.05 e or more.", "A Bader charge is not an oxidation state: in a salt it's usually smaller, and in an alloy it also counts how the atoms share the space.", "Our own script averages the atoms' charges, and gives any maximum of the density on a bond between two like atoms of a non-metal or metalloid to those atoms.", "Electrons between the atoms, as in an electride, count as an atom's unless the density has a maximum there."], "caution": "The crystal's structure or ground state is in some doubt; see the notes after the results.", "values": {"mean_charges_e": {"Zr": 1.56, "Ni": -0.62, "Al": 2.0}, "charges_of_unlike_sites_e": {"Ni1": -0.55, "Ni2": -0.74, "Ni3": -0.55, "Ni4": -0.61}, "mean_basin_volumes_Å3": {"Zr": 11.8, "Ni": 13.0, "Al": 5.2}}, "structure": {"cell": {"a": 3.617, "c": 10.614}, "sites": [["Zr", "1a", 0, 0, 0], ["Ni", "1c", 0.5, 0.5, 0], ["Ni", "2e", 0, 0.5, 0.5], ["Ni", "2h", 0.5, 0.5, 0.3397], ["Ni", "4i", 0, 0.5, 0.1798], ["Al", "2g", 0, 0, 0.3404]], "relaxed_in": "r²SCAN", "starting_structure": "a calculated one from the Alexandria database"}, "ground_state": {"method": "r²SCAN", "program": "our DFT code", "energy_above_hull_meV_per_atom": 11, "magnetic_order": "ferromagnetic", "kind_of_order_is_decided_in_this_method": false}, "notes_on_the_results": {"notes": ["The remaining notes are on the crystal's structure and ground state.", "The magnetic order is undecided, since the lowest states are too close to rank with confidence. DFT often gives a metal weak moments that the real one lacks, so this one's may not be real."]}, "run_times": {"this_property": ["Our DFT code, r²SCAN single point with Bader charges (12 atoms, 784 k-points, spin-polarised): 46 s on 16 vCPUs (AMD EPYC)."]}}